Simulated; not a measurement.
{"formula": "DyTi2Ga4", "space_group": "I4/mmm", "property": "a calculation that gave no result", "of": {"calculation": "the spins' linear response", "settings": {"transition": "Néel", "functional": "r2SCAN"}}, "method": {"name": "the spins' linear response, for the crystal as relaxed in r²SCAN", "program": "our DFT code"}, "notes": ["The remaining notes are on the crystal's structure and ground state.", "Dy is calculated as trivalent, with its 4f electrons held in the core, so their moment and levels are left out. Its PAW file is pslibrary's, regenerated with an added f projector that was set by agreement with VASP.", "r²SCAN can give a metal moments that are too large, or that the real one lacks, and can choose the wrong order."], "structure": {"cell": {"a": 6.671, "c": 5.54}, "sites": [["Dy", "2a", 0, 0, 0], ["Ti", "4d", 0, 0.5, 0.25], ["Ga", "8h", 0.3056, 0.3056, 0]], "relaxed_in": "r²SCAN", "starting_structure": "a calculated one from the Materials Project"}, "ground_state": {"method": "r²SCAN", "program": "our DFT code", "energy_above_hull_meV_per_atom": 20, "magnetic_order_without_4f_moments": "antiferromagnetic"}, "notes_on_the_results": {"notes": ["The calculation in r²SCAN gave no ordering temperature. In this calculation the moments die, so there is nothing to couple."]}, "run_times": {"this_calculation": ["Our DFT code, r²SCAN single point (14 atoms, 54 k-points, spin-polarised, light settings): 17 s on 4 vCPUs (AMD EPYC)."]}}